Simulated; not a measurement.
{"material": "amorphous Sb₃₅Ge₂₅Se₄₀", "family": "selector and phase-change alloys", "design": {"base": "Ge", "second": "Se", "second_percent": 40, "third": "Sb", "third_percent": 35, "fourth": null, "fourth_percent": 0}, "nominal_atomic_percent": {"Ge": 25.0, "Sb": 35.0, "Se": 40.0}, "method": "One cell of this glass, which learned potentials quenched from the melt and DFT then relaxed. One cell's values scatter about the glass's. The melts were cooled under a load, which was chosen to bring six trial glasses near their measured densities. So fast a quench leaves more disorder than a real glass has, and the composition may really crystallise or unmix. VASP then calculated the cells in r²SCAN+rVV10 at one k-point, without spin. A learned potential proposes how the ions follow a strain or a field, and directions in which it slides are pinned. That can leave one cell's modulus a fifth too high. The moduli are Voigt's averages, an upper bound. Neighbours are counted within 0.4 Å of the sum of their covalent radii but not across four-membered rings, and their means are over the atoms. The mean bond length averages each kind of bond's median. The formation energy is from the elements' crystals and molecules, with no correction. The electrons' responses are plain r²SCAN's. The spectrum is of independent electrons on a finer mesh, with the empty bands raised by HSE06's shift. Tauc's line is fitted where α is 100,000 to 400,000 per cm. The index is at 1550 nm, from that spectrum alone. The index leaves out the defects' absorption, below the Tauc gap or under 0.25 eV in r²SCAN. A nearly gapless cell's index can be a fifth from the others'.", "check_against_measurements": {"summary": "Against measurements on chalcogenide films and glasses, this method's mean error, and its root-mean-square error in a change, were: density 3% low and 4% (32 cases, and 1 with no value); Young's modulus 14% low and 20% (32 cases); index 7% high and 11% (18 cases); dielectric constant κ 4% high and 24% (8 cases, and 2 with no value); Tauc gap 22% low and 29% (27 cases). Over amorphous materials of all sorts, they were 1% high and 2% for 50 bond lengths, and 1% high and 13% for 53 coordination numbers. Between like materials the Tauc gap did no better than predicting no change. There were too few cases to judge dielectric constant κ. No formation energy or thermal conductivity was compared.", "properties": {"density": {"bar": "met", "least_change_taken_as_resolved": "10%"}, "Young's modulus": {"bar": "missed, with an error in a change of 20%, against a bar of 13% and 44% for predicting no change", "least_change_taken_as_resolved": "22%"}, "refractive index": {"bar": "missed, with an error in a change of 11%, against a bar of 3.5% and 22% for predicting no change", "least_change_taken_as_resolved": "13%"}, "mean bond length": {"bar": "missed, with an error in a change of 2.7% among films, against a bar of 2% and 22% for predicting no change", "least_change_taken_as_resolved": "4%"}, "mean coordination number": {"bar": "missed, with an error in a change of 13% (15% among films), against a bar of 10% and 69% for predicting no change", "least_change_taken_as_resolved": "17%"}}, "failed": {"Tauc gap, between like materials": "an error in a change of 29%, against a bar of 9% and 24% for predicting no change"}}, "atoms_in_the_cell": {"Ge": 24, "Sb": 34, "Se": 39}, "density_g_per_cm3": 5.287, "youngs_modulus_gpa": 30.169, "mean_coordination": 2.866, "mean_bond_length_angstrom": 2.605, "formation_energy_ev_per_atom": -0.075, "refractive_index": 4.172, "tauc_gap_ev": 0.65, "bulk_modulus_gpa": 20.226, "shear_modulus_gpa": 12.054, "hse06_gap_between_levels_at_gamma_ev": 0.871, "failures": ["It gave no response to a field. The electrons didn't reach self-consistency."], "structure_from_the_learned_potential": {"cubic_cell_side_angstrom": 14.121, "positions_angstrom": {"Ge": [[4.955, 6.974, 4.525], [9.492, 6.091, 0.956], [7.45, 4.998, 1.797], [13.335, 1.232, 9.936], [0.117, 1.085, 6.431], [12.963, 9.94, 8.486], [11.938, 1.933, 6.622], [7.34, 13.532, 4.231], [5.012, 1.126, 0.968], [9.836, 4.022, 11.977], [5.076, 0.851, 11.362], [6.726, 10.095, 4.02], [8.475, 1.191, 1.77], [5.982, 6.915, 2.271], [8.947, 10.729, 7.066], [2.099, 2.696, 2.069], [9.682, 11.422, 10.224], [7.581, 12.593, 9.716], [4.292, 12.301, 6.268], [12.406, 7.248, 3.091], [4.76, 1.567, 7.736], [7.863, 8.851, 8.404], [2.465, 6.09, 2.292], [1.123, 11.054, 8.168]], "Sb": [[10.148, 8.448, 13.896], [6.097, 9.02, 12.1], [13.498, 9.45, 11.087], [1.475, 7.581, 10.43], [0.78, 6.867, 6.451], [0.548, 13.507, 4.422], [12.267, 7.122, 12.385], [6.15, 5.434, 10.27], [11.5, 7.983, 7.422], [13.018, 5.715, 8.338], [0.836, 9.952, 1.946], [0.15, 4.512, 4.606], [10.535, 2.438, 2.898], [11.501, 12.234, 1.567], [5.493, 11.669, 11.104], [7.464, 1.81, 7.665], [5.745, 4.953, 6.147], [14.034, 5.859, 1.269], [8.625, 4.286, 4.103], [5.354, 9.38, 9.363], [10.82, 0.193, 12.296], [8.127, 6.468, 6.947], [11.744, 4.493, 6.019], [11.977, 12.457, 4.469], [2.828, 12.601, 13.904], [8.382, 4.31, 8.884], [3.199, 8.889, 12.647], [0.715, 1.685, 13.204], [2.94, 3.298, 8.774], [11.208, 11.939, 8.079], [10.248, 0.551, 5.121], [6.156, 3.664, 13.946], [13.162, 8.748, 5.195], [2.441, 8.688, 7.987]], "Se": [[7.865, 0.858, 10.074], [9.005, 10.519, 4.68], [9.311, 9.06, 10.348], [11.272, 1.754, 8.9], [7.688, 5.422, 12.504], [7.953, 1.744, 13.636], [4.583, 3.421, 10.98], [13.98, 11.924, 0.62], [4.133, 0.595, 5.654], [6.465, 1.55, 3.089], [11.466, 9.153, 1.917], [4.354, 13.878, 9.204], [10.648, 5.994, 10.706], [5.432, 13.003, 0.093], [7.335, 12.513, 7.333], [3.447, 4.152, 3.373], [13.952, 2.518, 2.749], [2.495, 11.182, 11.675], [1.585, 2.936, 6.077], [10.044, 6.461, 3.356], [3.299, 10.337, 1.258], [0.454, 8.101, 0.082], [8.492, 12.957, 2.043], [2.287, 3.617, 14.01], [10.047, 11.848, 12.559], [6.958, 9.074, 1.883], [5.294, 12.023, 3.82], [0.907, 0.335, 8.529], [11.687, 0.568, 0.611], [13.091, 13.466, 11.335], [1.707, 11.507, 5.706], [13.844, 3.137, 11.27], [2.731, 7.742, 4.021], [2.483, 0.511, 11.745], [2.967, 0.526, 2.206], [4.229, 6.601, 0.665], [5.705, 8.876, 5.757], [3.943, 5.572, 7.934], [10.933, 4.377, 0.161]]}}, "structure_relaxed_by_dft": {"cubic_cell_side_angstrom": 14.119, "positions_angstrom": {"Ge": [[4.908, 7.001, 4.495], [9.535, 5.991, 0.868], [7.471, 5.014, 1.825], [13.299, 1.356, 9.915], [0.139, 1.192, 6.358], [13.041, 9.952, 8.476], [11.951, 2.042, 6.534], [7.237, 13.616, 4.377], [4.986, 1.063, 0.963], [9.72, 3.944, 11.928], [5.102, 0.774, 11.367], [6.718, 10.117, 4.035], [8.408, 1.242, 1.822], [6.014, 6.96, 2.26], [9.002, 10.795, 7.064], [2.089, 2.62, 2.123], [9.808, 11.517, 10.256], [7.664, 12.64, 9.821], [4.234, 12.221, 6.238], [12.458, 7.103, 3.073], [4.714, 1.509, 7.724], [7.901, 8.929, 8.393], [2.509, 6.029, 2.149], [1.192, 11.09, 8.133]], "Sb": [[10.284, 8.299, 13.771], [6.114, 9.014, 12.04], [13.507, 9.411, 11.103], [1.548, 7.593, 10.405], [0.781, 6.897, 6.497], [0.549, 13.573, 4.357], [12.371, 6.927, 12.273], [5.981, 5.477, 10.307], [11.469, 7.978, 7.532], [13.059, 5.716, 8.41], [0.764, 9.821, 1.951], [0.277, 4.714, 4.59], [10.551, 2.431, 2.872], [11.407, 12.12, 1.652], [5.56, 11.713, 11.196], [7.424, 1.837, 7.681], [5.724, 4.964, 6.103], [14.036, 5.718, 1.139], [8.728, 4.329, 4.121], [5.389, 9.503, 9.307], [10.814, 0.17, 12.417], [8.094, 6.522, 6.884], [11.864, 4.634, 6.001], [11.985, 12.493, 4.56], [2.76, 12.536, 13.957], [8.255, 4.425, 8.864], [3.185, 8.876, 12.569], [0.692, 1.641, 13.159], [2.906, 3.238, 8.763], [11.291, 11.987, 8.052], [10.223, 0.596, 5.119], [6.077, 3.708, 14.014], [13.053, 8.678, 5.223], [2.527, 8.718, 7.975]], "Se": [[7.792, 0.961, 10.129], [9.008, 10.505, 4.669], [9.355, 9.143, 10.346], [11.268, 1.891, 8.831], [7.592, 5.389, 12.54], [7.864, 1.719, 13.676], [4.567, 3.365, 10.996], [13.878, 11.819, 0.685], [4.089, 0.543, 5.633], [6.418, 1.605, 3.161], [11.503, 9.007, 1.85], [4.361, 13.842, 9.208], [10.525, 5.954, 10.693], [5.377, 12.905, 0.169], [7.404, 12.588, 7.426], [3.526, 4.14, 3.287], [13.956, 2.474, 2.812], [2.451, 11.206, 11.665], [1.66, 3.035, 6.053], [10.031, 6.51, 3.284], [3.203, 10.368, 1.34], [0.488, 7.988, 0.003], [8.509, 13.031, 2.22], [2.287, 3.536, 14.041], [10.242, 11.766, 12.635], [6.913, 9.15, 1.857], [5.265, 12.017, 3.825], [0.823, 0.394, 8.48], [11.73, 0.44, 0.734], [13.074, 13.568, 11.326], [1.715, 11.498, 5.611], [13.781, 3.22, 11.314], [2.69, 7.687, 3.893], [2.448, 0.524, 11.673], [2.971, 0.455, 2.254], [4.343, 6.577, 0.562], [5.665, 8.894, 5.761], [3.99, 5.52, 7.965], [10.925, 4.22, 0.081]]}}, "run_times": ["melt and quench on a learned NEP in LAMMPS, and an anneal on PET-MAD-S 1.6, 6 runs (97 to 103 atoms): 1,069 to 1,158 s each on 4 vCPUs (AMD EPYC).", "r²SCAN+rVV10 relaxation in VASP, 6 runs (97 to 103 atoms): 406 to 969 s each on 16 vCPUs (AMD EPYC, Intel Xeon).", "r²SCAN response to a field in VASP, with no result, 2 runs: 145 to 5,416 s each on 16 vCPUs (Intel Xeon).", "r²SCAN+rVV10 elastic constants in VASP, 6 runs (97 to 103 atoms): 554 to 1,429 s each on 16 vCPUs (AMD EPYC, Intel Xeon).", "HSE06 levels in VASP, 4 runs (97 to 103 atoms): 136 to 205 s each on 16 vCPUs (AMD EPYC, Intel Xeon).", "r²SCAN optical spectrum in VASP, 4 runs (97 to 103 atoms): 341 to 523 s each on 16 vCPUs (AMD EPYC, Intel Xeon).", "r²SCAN response to a field in VASP, 2 runs (103 atoms): 1,503 to 2,005 s each on 16 vCPUs (AMD EPYC).", "r²SCAN+rVV10 force constants in VASP, 2 runs (103 atoms): 646 to 710 s each on 16 vCPUs (AMD EPYC)."]}